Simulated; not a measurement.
{"formula": "RbTaH2Cl8", "space_group": "P-1", "property": "spin–orbit splittings at the band edges", "method": {"name": "r²SCAN with spin–orbit coupling", "program": "dft", "known_error": "In our tests on 11 semiconductors with no atom heavier than tellurium, r²SCAN's split-off energies were typically 5% under the measured ones (in Carrier and Wei, arXiv:cond-mat/0403409), while its gaps are usually too narrow, and its spin splittings have had only one test against measurement (Sakano et al., arXiv:1205.3005)."}, "notes": ["The bands, and so the gap, were made self-consistent with spin–orbit coupling, with no atom moved.", "The crystal has an inversion, which with time reversal keeps every level twofold, so no band's spins are split.", "Coordinates of k are in the reciprocal axes of the conventional cell.", "The remaining notes are on the crystal's structure and ground state.", "The gap of a halide in r²SCAN+rVV10 is typically 25 to 35% too narrow, by our tests."], "caution": "The crystal's structure or ground state is in some doubt; see the notes after the results.", "structure": {"cell": {"a": 6.18, "b": 6.574, "c": 8.081, "alpha": 75.19, "beta": 77.91, "gamma": 85.87}, "sites": [["Rb", "1a", 0, 0, 0], ["Ta", "1g", 0, 0.5, 0.5], ["H", "2i", 0.4294, 0.2902, 0.1895], ["Cl", "2i", 0.0563, 0.526, 0.7743], ["Cl", "2i", 0.1807, 0.8211, 0.3682], ["Cl", "2i", 0.3399, 0.3134, 0.4599], ["Cl", "2i", 0.4866, 0.2327, 0.043]], "relaxed_in": "r²SCAN+rVV10", "starting_structure": "a calculated one from the Alexandria database"}, "values": {"r²SCAN_gap_without_the_coupling_eV": 3.18, "r²SCAN_gap_with_the_coupling_eV": 3.1, "valence_top_at": "near k = (0.18, 0.04, 0.51)", "conduction_bottom_at": "zone-boundary point k = (0.5, 0.5, 0.5)", "valence_spin_splitting_meV": 0, "valence_spin_splitting_coefficient_α_eV_Å": 0, "conduction_spin_splitting_meV": 0, "conduction_spin_splitting_coefficient_α_eV_Å": 0}, "ground_state": {"method": "r²SCAN+rVV10", "program": "dft", "energy_above_hull_meV_per_atom": 27, "magnetic_order": "none"}, "notes_on_the_results": {"notes": ["Without the coupling, the conduction edge at the zone-boundary point k = (0.5, 0.5, 0.5) has three levels within 385 meV. With it, the second pair of levels there lies 209 meV higher than the first, and the third 575 meV higher. The closest fit to one threefold level has a split-off energy of 367 meV, with the reverse of the coupling's sign in p orbitals. That doesn't count as a value, since levels so far apart may be unrelated, and fit by chance.", "Without the coupling, the valence edge isn't a threefold level that lies clear of the other bands, so it gets no split-off energy.", "The remaining notes are on the crystal's structure and ground state.", "The crystal's strongest bonds, judged by their lengths, formed layers before its relaxation, and now form a three-dimensional network."]}, "run_times": {"this_property": ["r²SCAN single point (12 atoms, 32 k-points): 9 s on 4 vCPUs (Intel Xeon).", "r²SCAN single point (12 atoms, 120 k-points): 11 s on 16 vCPUs (Intel Xeon).", "r²SCAN single point with band energies, 3 runs (12 atoms, 32 k-points): from 8 s (bands at 60 k-points) to 17 s (bands at 92 k-points) on 16 vCPUs (Intel Xeon), summing to 35 s.", "r²SCAN+SOC single point with band energies (12 atoms, 32 k-points, with a search for the band edges over many further k-points): 30 s on 16 vCPUs (Intel Xeon).", "Together these used 21 vCPU-minutes."]}}